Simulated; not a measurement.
{"formula": "Zr3Rh2Cu", "space_group": "Cmmm", "property": "relaxed structure and formation energy", "method": {"name": "r²SCAN", "program": "dft", "known_error": "On alloys and other crystals with few anions or none in our tests, it missed measured formation enthalpies by 0.05 eV per atom and volumes by 1.5% on average. Its competing phases and elements may have used any of our builds. Put on one zero, their energies agreed within 0.13 meV per atom in nine of ten, but about one magnetic run in fifty ended in another state."}, "notes": ["A learned potential took the relaxation's first steps, and DFT finished it. No distortion of lower symmetry was looked for, except any that an order of spins or orbitals brings, so the crystal may be unstable against one.", "The hull is built from a list of measured and predicted phases of these elements, in the same method. Most of those were relaxed by a learned potential and then loosely by DFT, which in a few left the potential's cell as it was.", "In our tests the cohesive energies of 22 transition metals missed by 0.4 eV per atom on average, and a compound carries its elements' errors in proportion.", "The states at the Fermi level are averaged over about 0.1 eV.", "A label such as Zr1 counts that element's sites, in the structure's order.", "The formation energy is relative to ω-Zr (lower in r²SCAN than its usual form), fcc Rh and fcc Cu.", "Our list of phases has no other structure of this formula, so none was compared."], "structure": {"cell": {"a": 4.575, "b": 13.891, "c": 3.31}, "sites": [["Zr", "2a", 0, 0, 0], ["Zr", "4i", 0, 0.3349, 0], ["Rh", "4j", 0, 0.1675, 0.5], ["Cu", "2c", 0.5, 0, 0.5]], "relaxed_in": "r²SCAN", "before_relaxation": {"source": "a calculated one from the Alexandria database", "space_group": "Cmmm", "cell": {"a": 4.623, "b": 13.98, "c": 3.325}, "sites": [["Zr", "2a", 0, 0, 0], ["Zr", "4i", 0, 0.3347, 0], ["Rh", "4j", 0, 0.1674, 0.5], ["Cu", "2c", 0.5, 0, 0.5]]}}, "values": {"formation_energy_eV_per_atom": -0.588, "energy_above_hull_meV_per_atom": 57, "cohesive_energy_eV_per_atom": 5.9, "band_gap_eV": 0.0, "states_at_fermi_level_per_eV_per_atom": 0.73, "unenhanced_sommerfeld_coefficient_mJ_per_K2_per_mol_of_atoms": 1.71, "density_g_per_cm3": 8.57, "volume_Å3_per_atom": 17.53, "magnetic_order": "none", "dimensions_of_bonding": 3, "is_polar": false, "nearest_neighbours_Å": {"Zr–Cu": 2.82, "Zr–Rh": 2.82}, "neighbours": {"Zr1": "4 Cu at 2.82 Å, 4 Rh at 2.86 Å and 6 Zr (4 at 3.24 and 2 at 3.31 Å)", "Zr2": "6 Rh (4 at 2.82 and 2 at 2.85 Å), 2 Cu at 2.83 Å and 6 Zr (2 at 3.24, 2 at 3.29 and 2 at 3.31 Å)", "Rh": "8 Zr (4 at 2.82, 2 at 2.85 and 2 at 2.86 Å), 4 Rh (2 at 3.24 and 2 at 3.31 Å) and 2 Cu at 3.26 Å", "Cu": "8 Zr (4 at 2.82 and 4 at 2.83 Å), 4 Rh at 3.26 Å and 2 Cu at 3.31 Å"}, "lowest_mixture_of_other_formulas": [{"formula": "Zr2RhCu", "space_group": "P2_1/m", "share_of_atoms": 0.667, "formation_energy_eV_per_atom": -0.532, "structure_is_from": "Alexandria"}, {"formula": "ZrRh", "space_group": "Pnma", "share_of_atoms": 0.333, "formation_energy_eV_per_atom": -0.871, "structure_is_from": "the Materials Project"}], "energy_above_that_mixture_meV_per_atom": 57}, "notes_on_the_results": {"notes": ["No lower state came from starting with parallel or opposed spins."]}, "run_times": {"relaxation_and_ground_state": ["The learned potential PET-MAD, first guess at the structure, which DFT may not use (6 atoms): 10 s on 4 vCPUs (AMD EPYC).", "r²SCAN single point, 11 runs: from 7 s (6 atoms, 320 k-points, light settings) to 35 s (12 atoms, 160 k-points, spin-polarised, light settings) on 4 vCPUs (AMD EPYC), summing to 3.5 min.", "r²SCAN relaxation (6 atoms, 336 k-points, 7 steps): 22 s on 4 vCPUs (AMD EPYC).", "r²SCAN relaxation (6 atoms, 864 k-points, 5 steps): 11 s on 16 vCPUs (AMD EPYC).", "r²SCAN single point with band energies (6 atoms, 384 k-points, bands at 318 k-points): 10 s on 16 vCPUs (Intel Xeon).", "Together these used 22 vCPU-minutes."]}}